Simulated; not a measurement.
{"fragment": "Ru(C6H6)(chd)", "formula": "RuC12H14", "covered_by": "H*, 26 in the cell, or 16.1 a nm²", "abbreviations": {"chd": "1,3-cyclohexadiene, C6H8", "C6H6": "benzene, C6H6"}, "face": "RuAl(100)", "about": "Part of a network of reactions for the thermal atomic layer deposition of RuAl on itself. The slab was cut from the crystal at rev-vdW-DF2's lattice (a = 2.993 Å), and is 8.8 Å thick, with its lowest 57% of atoms held and Al outermost. In rev-vdW-DF2 it had the lowest surface energy of 8 endings of 5 low-index faces that aren't polar, each in its smallest cell, at chemical potentials midway between those of the film's equilibria with its two neighbouring solids. In rev-vdW-DF2's tests of this slab with Cl, CO and an adatom, a finer k-mesh than the energies' moved an energy of adsorption by up to 0.02 eV (0.9%), a wider cell (where the site was the same) by 0.02 eV (0.9%), and more held layers by 0.02 eV (1.2%), where the percentages are of those energies' mean size.", "method": "Plane-wave PAW DFT in our DFT code. rev-vdW-DF2 made the structures and vibrations, from starts that learned potentials proposed, and r²SCAN+rVV10, optB88-vdW and RPBE are single points on those structures. optB88-vdW is close kin to rev-vdW-DF2, so their agreement shows little. RPBE has no dispersion, so it binds large fragments too weakly, to the slab and to each other. A star marks what is adsorbed. Energies are electronic, with no zero-point energy unless they say so. PET-MAD ran with D3 dispersion. The slab is Al72Ru54, with its lowest 72 atoms held, in a cell of 1.61 nm² by 30 Å, with a dipole correction. Its k-mesh is 2×2 shifted for structures and 3×3 for energies, which are extrapolated from a Gaussian smearing of 0.2 eV. Each energy had a search for lower electronic states. rev-vdW-DF2's also tested for a magnet, and the other methods have spin only where it found one. In a bond or a structure the slab's atoms are marked (s) and the layer's (l), and z is from the slab's highest atom under the layer alone. Atoms count as bonded within 1.22 times the sum of their covalent radii plus 0.1 Å, and hollows of different stacking aren't told apart. Wavenumbers are with the slab held still, so by the reduced mass the stretch of a bond to one of its atoms is too low, by up to about half where that atom is much the lighter. The layer is held still too, so the stretch of a heavy atom's bond to one of its light atoms can be several times too low. The layer's copies are spectators, and whatever the equation names is added to them. Every structure has that same count, which stay whole on the slab but are arranged anew, and its energy is taken against the layer alone, as its own search arranged it, which needn't be the lowest way. What is added can squeeze the spectators into the rest of a small cell, which can cost more than on a wide face at this coverage. Only a metal atom that is added, bare or in a complex, may bond to spectators, and not if one of its ligands is their like. Any other bond to one counts as another species, and so as another step. Whether such a layer would form, or last at a process's temperature, isn't tested here.", "the_layer_alone_in_rev-vdW-DF2": {"copies_by_their_bonds": {"H to 1 Ru": 15, "H to 1 Al": 11}}, "known_errors": ["Against 9 binding energies of H, O and small molecules on Ru, Rh and Ir, derived from measurements, the mean absolute error was 0.33 eV (29% of the mean size) in rev-vdW-DF2, 0.49 (43%) in r²SCAN+rVV10, 0.33 (29%) in optB88-vdW and 0.29 (25%) in RPBE. In rev-vdW-DF2, all of them were too strong. RPBE's error is mostly that of NH₃ and two alkanes, which it binds too weakly or not at all. In rev-vdW-DF2, 7 differences between them of over 0.2 eV (0.61 on average) were 25% off, and 100% had the right sign. So rev-vdW-DF2 missed our pass mark (0.2 eV and 25%, with differences under 50% off and 85% right in sign). Trends between faces are barely tested. No measured case had a halogen, a precursor or a large ligand, or was on Mo or a compound.", "In all 26 whole reactions that were checked against tabulated enthalpies (of metal halides, carbonyls and RuO₄), all four methods put the way from the gaseous precursor to the film too far uphill, by a mean 1.6 to 1.9 eV a molecule (47% to 57% of the mean size). Their spread doesn't show this error, and how it's shared among the steps is unknown.", "That check is of clean faces. Among spectators only two values were checked, water's binding among O on Ru and CO's barrier to burning among O on Rh (with 0.44 of a layer, against the measured 0.5), and the mean absolute error was 0.18 eV (20% of the mean size) in rev-vdW-DF2, 0.33 (37%) in r²SCAN+rVV10, 0.18 (21%) in optB88-vdW and 0.27 (30%) in RPBE. These are too few for a pass.", "A lower arrangement may exist. A fragment that is no step's reactant has seldom had such a start.", "Of 161 random states and tops on covered faces, a search twice as long from another seed found one lower by over 0.1 eV for 29 (18%), by 1.12 eV at most, and only a higher one for 25. It found one for 1 of the 2 that had none.", "In 14 random cases with no spin in the narrower cells, VASP's r²SCAN+rVV10 gave the saddles' heights over their two ends within 0.008 eV of this program's on average (1.0% of their mean size), and 0.04 eV at worst."], "search": "The learned potential PET-MAD relaxed 56 starts, and then 32 changes to the lowest. The starts brought the free molecule down onto the layer or into a hole in it, or took its poses from the clean face, so a lower form may lie behind a barrier. Another learned potential relaxed the lowest again. DFT relaxed 5 of the proposed structures.", "reaction": "Ru(C6H6)(chd)(g) → Ru(C6H6)(chd)*", "its_energy_eV": {"covered": {"rev-vdW-DF2": -1.73, "optB88-vdW": -1.71, "signs": "agree"}, "clean": {"rev-vdW-DF2": -0.63, "r²SCAN+rVV10": -0.68, "optB88-vdW": -0.75, "RPBE": 0.21}}, "rise_from_the_clean_face_eV": {"rev-vdW-DF2": -1.09, "signs": "agree"}, "in_rev-vdW-DF2": {"bonded": "C to 1 Al (×4)", "bonded_on_the_clean_face": "no bond to the slab", "bonds_to_the_slab_Å": {"C16–Al(s)": [2.09], "C20–Al(s)": [2.16], "C22–Al(s)": [2.4], "C26–Al(s)": [2.14]}, "own_bonds_Å": {"Ru1–C2": 2.15, "Ru1–C4": 2.13, "C2–C4": 1.42, "Ru1–C6": 2.1, "C4–C6": 1.44, "C6–C8": 1.52, "C8–C11": 1.55, "Ru1–C14": 2.13, "C2–C14": 1.44, "C11–C14": 1.52, "Ru1–C18": 2.05, "C16–C18": 1.48, "Ru1–C20": 2.29, "C18–C20": 1.5, "Ru1–C22": 2.21, "C20–C22": 1.52, "Ru1–C24": 2.27, "C22–C24": 1.43, "C16–C26": 1.58, "C24–C26": 1.47}, "bader_charge_e": -1.34, "bader_charges_e": {"Ru1": 0.67, "C2": -0.1, "C4": -0.09, "C6": -0.09, "C8": 0.05, "C11": 0.05, "C14": -0.12, "C16": -0.53, "C18": -0.1, "C20": -0.52, "C22": -0.39, "C24": -0.17, "C26": -0.5}, "work_function_eV": {"the_layer_alone": 5.49, "with_it": 4.33}, "to_the_nearest_spectators_Å": ["H23–H(l) 2.26", "C26–H(l) 2.30", "H21–H(l) 2.34"], "structure_Å": "Ru1 0.00 0.00 3.87; C2 0.05 1.02 5.75; H3 0.21 2.10 5.82; C4 -1.25 0.50 5.52; H5 -2.11 1.15 5.41; C6 -1.29 -0.92 5.24; H7 -2.24 -1.32 4.87; C8 -0.45 -1.88 6.06; H9 -0.38 -2.84 5.52; H10 -0.96 -2.09 7.01; C11 0.97 -1.30 6.30; H12 1.73 -1.97 5.89; H13 1.18 -1.23 7.39; C14 1.13 0.07 5.67; H15 2.14 0.47 5.66; C16 0.68 1.69 1.85; H17 1.07 2.57 2.40; C18 -0.64 1.26 2.39; H19 -1.37 2.05 2.59; C20 -1.19 -0.05 1.92; H21 -2.18 -0.34 2.30; C22 -0.16 -1.16 1.99; H23 -0.51 -2.18 2.19; C24 1.22 -0.82 2.14; H25 1.94 -1.63 2.32; C26 1.74 0.52 1.85; H27 2.66 0.75 2.41; Al(s) 0.36 2.33 -0.11; Al(s) -1.71 0.28 -0.15; Al(s) 0.35 -1.83 -0.26; Al(s) 2.44 0.29 -0.15; H(l) -1.76 -3.95 1.55; H(l) 0.37 0.20 0.03; H(l) -3.81 -1.85 1.56"}, "notes": ["Ru(C6H6)(chd)* is bound differently on the clean face (no bond to the slab), so the two faces' values are of unlike states."], "run_times": ["a search for a fragment's layers with the learned potential PET-MAD (164 atoms): 2,407 s on 16 vCPUs (Intel Xeon).", "anneals by molecular dynamics, and relaxations with a learned potential, and not DFT (152 atoms): 103 s on one shared H100.", "relaxations with a learned potential, and not DFT, 2 runs (152 to 179 atoms): 1 to 2 s each on one shared H100.", "rev-vdW-DF2 relaxation of a slab in our DFT code, 9 runs (152 to 179 atoms): 57 to 1,361 s each on 16 vCPUs (AMD EPYC, Intel Xeon).", "rev-vdW-DF2 single point on a slab in our DFT code, with a search for lower electronic states, 4 runs (152 to 179 atoms): 43 to 366 s each on 16 vCPUs (AMD EPYC, Intel Xeon).", "a search for a fragment's poses with the learned potential PET-MAD (153 atoms): 1,210 s on 16 vCPUs (AMD EPYC).", "a search for a fragment's poses among spectators with the learned potential PET-MAD (179 atoms): 682 s on 16 vCPUs (AMD EPYC).", "r²SCAN+rVV10 single point on a slab in our DFT code, with a search for lower electronic states, 2 runs (152 to 179 atoms): 462 to 619 s each on 16 vCPUs (Intel Xeon).", "optB88-vdW single point on a slab in our DFT code, with a search for lower electronic states, 2 runs (152 to 179 atoms): 168 to 255 s each on 16 vCPUs (Intel Xeon).", "RPBE single point on a slab in our DFT code, with a search for lower electronic states, 2 runs (152 to 179 atoms): 95 to 144 s each on 16 vCPUs (AMD EPYC, Intel Xeon).", "rev-vdW-DF2 force constants of an adsorbate by finite differences in our DFT code, 5 runs (179 atoms): 896 to 4,472 s each on 16 vCPUs (AMD EPYC, Intel Xeon)."]}